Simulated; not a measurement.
{"series": "As on Sb's site in different crystals", "what_changes": "the host, in order of its band gap", "about": "These values are gathered from the members' own records, and the series may have further members that aren't given here. A pair of members is compared in the methods that have both. The methods disagree on it if two put it in opposite orders, each by more than any stated margin, and it's otherwise too close to tell if one is within that margin. Signs are counted likewise. A percentage is null where the mean size is within the margin. Agreement between methods doesn't show that they're right.", "quantities": [{"quantity": "the donor level, at which it stops being positive, in eV below the conduction-band bottom", "methods_and_checks": ["Each member is one guest atom in a supercell at one k-point, corrected for the cell's size, and usually by a larger cell in r²SCAN, which in narrow gaps has four. With VASP its structures were searched for in PBEsol and relaxed in r²SCAN, with rVV10 where that is named. The hybrids HSE06 and DD-RSH-CAM, in our DFT code, start mainly from those and from each other's, and r²SCAN's levels are set against HSE06's band edges, so the three aren't independent. Spin–orbit coupling is left out. Where an element has several sites, members may be on different ones. A value that isn't settled is left out, and the members' own records have further doubts. On 104 measured levels r²SCAN was 14% of the gap off on average, which passed our mark. It missed on 3d metals on a site and in Ge. On 105 measured levels HSE06 was 13% of the gap off on average, which passed our mark. It missed on 3d metals on a site, on interstitials and in Ge. On 98 measured levels DD-RSH-CAM was 16% of the gap off on average, which passed our mark. It missed on 3d metals on a site, on interstitials, in Ge, on single acceptors, on interstitial hydrogen and on 3d metals. The tests of the method as it's run here weren't blind: the calculation, and our rules for which values count, were refined after results on those cases had been seen, though nothing was fitted to them. In earlier blind tests against measurement, all three passed our mark on hydrogen and missed it on single donors, and r²SCAN passed it on 3d metals and missed it on single acceptors. A level in the gap is never negative, so the tally of signs says nothing here."], "members": [{"member": "InSb (F-43m)", "note": "None was found in each method."}, {"member": "Sb2Te3 (R-3m)", "note": "None was found in each method."}, {"member": "BiSbTe3 (P2/m)", "note": "None was found in each method."}, {"member": "GaSb (F-43m)", "note": "None was found in each method."}, {"member": "GaAlSb2 (P-4m2)", "note": "None was found in each method."}, {"member": "Sb2Se3 (Pnma)", "note": "It is (+2/0) in r²SCAN+rVV10 and DD-RSH-CAM. It isn't settled in HSE06.", "r²SCAN+rVV10": 1.33, "DD-RSH-CAM": 1.27}, {"member": "AlSb (F-43m)", "note": "None was found in each method."}, {"member": "Sb2S3 (Pnma)", "note": "It is (+2/0) in r²SCAN+rVV10. It isn't settled in HSE06 and DD-RSH-CAM.", "r²SCAN+rVV10": 1.62}]}, {"quantity": "the acceptor level, at which it turns negative, in eV above the valence-band top", "methods_and_checks": ["Each member is one guest atom in a supercell at one k-point, corrected for the cell's size, and usually by a larger cell in r²SCAN, which in narrow gaps has four. With VASP its structures were searched for in PBEsol and relaxed in r²SCAN, with rVV10 where that is named. The hybrids HSE06 and DD-RSH-CAM, in our DFT code, start mainly from those and from each other's, and r²SCAN's levels are set against HSE06's band edges, so the three aren't independent. Spin–orbit coupling is left out. Where an element has several sites, members may be on different ones. A value that isn't settled is left out, and the members' own records have further doubts. On 104 measured levels r²SCAN was 14% of the gap off on average, which passed our mark. It missed on 3d metals on a site and in Ge. On 105 measured levels HSE06 was 13% of the gap off on average, which passed our mark. It missed on 3d metals on a site, on interstitials and in Ge. On 98 measured levels DD-RSH-CAM was 16% of the gap off on average, which passed our mark. It missed on 3d metals on a site, on interstitials, in Ge, on single acceptors, on interstitial hydrogen and on 3d metals. The tests of the method as it's run here weren't blind: the calculation, and our rules for which values count, were refined after results on those cases had been seen, though nothing was fitted to them. In earlier blind tests against measurement, all three passed our mark on hydrogen and missed it on single donors, and r²SCAN passed it on 3d metals and missed it on single acceptors. A level in the gap is never negative, so the tally of signs says nothing here."], "members": [{"member": "InSb (F-43m)", "note": "None was found in each method."}, {"member": "Sb2Te3 (R-3m)", "note": "None was found in each method."}, {"member": "BiSbTe3 (P2/m)", "note": "None was found in each method."}, {"member": "GaSb (F-43m)", "note": "None was found in each method."}, {"member": "GaAlSb2 (P-4m2)", "note": "None was found in each method."}, {"member": "Sb2Se3 (Pnma)", "note": "It is (0/−2) in r²SCAN+rVV10. None is counted, though there may be one, in DD-RSH-CAM. It isn't settled in HSE06.", "r²SCAN+rVV10": 1.36}, {"member": "AlSb (F-43m)", "note": "None was found in each method."}, {"member": "Sb2S3 (Pnma)", "note": "It is (0/−2) in r²SCAN+rVV10. It isn't settled in HSE06 and DD-RSH-CAM.", "r²SCAN+rVV10": 1.64}]}, {"quantity": "formation energy from the elements at 0 K, with the Fermi level in mid-gap, in eV", "methods_and_checks": ["The guest comes from its element at 0 K, and any atom that it replaces returns to its own, so no compound limits their chemical potentials. The Fermi level is in the middle of HSE06's gap, and each method has its own lowest charge there. The elements have r²SCAN's structures and magnetic orders in each method, but for weak moments and moves worth under 0.05 eV, and any change that r²SCAN found in a larger supercell is added in each. Unless it's noted otherwise, the r²SCAN and rev-vdW-DF2 values are VASP's, shifted by our DFT code's difference from it on single points in r²SCAN. The HSE06 value comes from the same code and supercells as its levels, with no dispersion forces. The rev-vdW-DF2 value comes from single points in VASP on r²SCAN's structures and spins, at each charge within 0.5 eV of the lowest in r²SCAN. HSE06's and rev-vdW-DF2's formation energies haven't been checked against measurements."], "members": [{"member": "InSb (F-43m)", "r²SCAN+rVV10": -0.18, "HSE06": -0.15, "rev-vdW-DF2": -0.28}, {"member": "Sb2Te3 (R-3m)", "r²SCAN+rVV10": 0.45, "HSE06": 0.47, "rev-vdW-DF2": 0.33}, {"member": "BiSbTe3 (P2/m)", "r²SCAN+rVV10": 0.51, "HSE06": 0.51, "rev-vdW-DF2": 0.35}, {"member": "GaSb (F-43m)", "r²SCAN+rVV10": -0.27, "HSE06": -0.28, "rev-vdW-DF2": -0.38}, {"member": "GaAlSb2 (P-4m2)", "r²SCAN+rVV10": -0.41, "HSE06": -0.38, "rev-vdW-DF2": -0.5}, {"member": "Sb2Se3 (Pnma)", "r²SCAN+rVV10": 0.49, "HSE06": 0.44, "rev-vdW-DF2": 0.39}, {"member": "AlSb (F-43m)", "r²SCAN+rVV10": -0.53, "HSE06": -0.47, "rev-vdW-DF2": -0.6}, {"member": "Sb2S3 (Pnma)", "r²SCAN+rVV10": 0.48, "HSE06": 0.4, "rev-vdW-DF2": 0.38}], "agreement": {"margin": 0.1, "all methods": {"on_each_member's_sign": {"agree": 8, "disagree": 0}, "on_each_pair's_order": {"agree": 19, "disagree": 0, "too_close_to_tell": 9}}, "HSE06 against r²SCAN+rVV10": {"on_each_member's_sign": {"agree": 8, "disagree": 0}, "on_each_pair's_order": {"agree": 19, "disagree": 0, "too_close_to_tell": 9}, "mean_difference": 0.0, "mean_absolute_difference_as_percent_of_the_mean_size": 8.4, "mean_absolute_difference_in_changes_between_members_as_percent_of_their_mean_size": 10.4}, "rev-vdW-DF2 against r²SCAN+rVV10": {"on_each_member's_sign": {"agree": 8, "disagree": 0}, "on_each_pair's_order": {"agree": 20, "disagree": 0, "too_close_to_tell": 8}, "mean_difference": -0.106, "mean_absolute_difference_as_percent_of_the_mean_size": 25.6, "mean_absolute_difference_in_changes_between_members_as_percent_of_their_mean_size": 5.5}}}]}